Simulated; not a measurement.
{"formula": "InTe", "space_group": "Fm-3m", "property": "the optical frequencies, with the atoms that move in each", "method": {"name": "lattice dynamics at Γ, starting from the crystal as relaxed in r²SCAN+D3", "program": "our DFT code", "run_in": "r²SCAN+D3", "as_run": ["Our DFT code calculated the vibrations at Γ by perturbation theory in r²SCAN+D3, for the relaxed crystal."], "in_general": "The harmonic frequencies at the zone centre of the primitive cell are calculated in the ground state's own method and magnetic order, for a metal or an insulator. They leave out the longitudinal shift, anharmonicity and the rest of the zone, so they can't show that a crystal is stable. Against 15 or more crystals' measurements, r²SCAN's and HSE06's highest frequency was typically 2 or 3% off, more if soft. Our DFT code gives the force constants, or VASP the forces on displaced atoms, from which our own scripts take them. The scripts impose the crystal's symmetry and the acoustic sum rule, and find the modes."}, "notes": ["Our DFT code calculated the vibrations at Γ by perturbation theory in r²SCAN+D3, for the relaxed crystal."], "values": {"lowest_optical_vibration_at_Γ_in_cm⁻¹": 88, "highest_vibration_at_Γ_without_the_longitudinal_shift_in_cm⁻¹": 88}, "structure": {"cell": {"a": 6.188}, "sites": [["In", "4a", 0, 0, 0], ["Te", "4b", 0.5, 0.5, 0.5]], "relaxed_in": "r²SCAN+D3", "starting_structure": "a measured one from the Crystallography Open Database"}, "notes_on_the_results": {"notes": ["Optical vibrations at Γ in cm⁻¹: 88 (×3). Its kinetic energy is 53% In and 47% Te.", "Each element's frequency in cm⁻¹, if one of its atoms moved in every primitive cell, all in step, with the other atoms held, as a root mean square over sites and directions: In 64 and Te 61. The root mean square of all the frequencies at Γ, with the three acoustic ones as zero, is 62 cm⁻¹."]}, "run_times": {"this_calculation": ["Our DFT code, r²SCAN+D3 DFPT Γ-point phonons with their ground state (2 atoms, 15×15×15 k-mesh): 39 s on 16 vCPUs (AMD EPYC)."]}}